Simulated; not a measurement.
{"formula": "C15H17F2NO", "space_group": "P-1", "property": "Bader charges", "method": {"name": "r²SCAN+rVV10, with Bader's analysis of the density", "program": "our DFT code", "known_error": "In our tests on over 100 crystals, our DFT code's and VASP's mean charges of an element differed by 0.01 e in the median, and by about 0.3 e at most, in perchlorates, where our DFT code's match a calculation with all the electrons."}, "notes": ["Sites are numbered by element in the order of the structure's list, and are given only where an element's atoms differ by 0.05 e or more.", "A Bader charge is not an oxidation state: in a salt it's usually smaller, and in an alloy it also counts how the atoms share the space.", "Our own script averages the atoms' charges, and gives any maximum of the density on a bond between two like atoms of a non-metal or metalloid to those atoms.", "The remaining notes are on the crystal's structure and ground state.", "In a crystal of molecules, the gap in r²SCAN+rVV10 was typically 35 to 45% narrower than by G₀W₀ in our tests."], "structure": {"cell": {"a": 5.501, "b": 10.303, "c": 11.332, "alpha": 75.88, "beta": 91.13, "gamma": 78.47}, "sites": [["C", "2i", -0.0073, 0.2553, 0.0359], ["C", "2i", 0.0146, 0.7707, 0.7466], ["C", "2i", 0.1066, 0.7924, 0.8539], ["C", "2i", 0.1799, 0.2977, 0.2495], ["C", "2i", 0.1871, 0.3249, 0.0311], ["C", "2i", 0.2718, 0.4572, 0.631], ["C", "2i", 0.2799, 0.3446, 0.1392], ["C", "2i", 0.3004, 0.1543, 0.5965], ["C", "2i", 0.301, 0.3762, 0.9132], ["C", "2i", 0.3642, 0.6006, 0.2934], ["C", "2i", 0.4164, 0.3231, 0.7167], ["C", "2i", 0.4134, 0.9147, 0.2036], ["C", "2i", 0.4697, 0.1891, 0.6807], ["C", "2i", 0.4507, 0.1419, 0.896], ["C", "2i", 0.4551, 0.8252, 0.4456], ["H", "2i", 0.0758, 0.7635, 0.0475], ["H", "2i", 0.0929, 0.8075, 0.661], ["H", "2i", 0.098, 0.5042, 0.6628], ["H", "2i", 0.1903, 0.4762, 0.8634], ["H", "2i", 0.2563, 0.8472, 0.8509], ["H", "2i", 0.257, 0.3139, 0.332], ["H", "2i", 0.2444, 0.4534, 0.5363], ["H", "2i", 0.2242, 0.6346, 0.3528], ["H", "2i", 0.2145, 0.915, 0.1957], ["H", "2i", 0.2723, 0.5938, 0.2094], ["H", "2i", 0.3165, 0.9152, 0.4485], ["H", "2i", 0.3175, 0.0815, 0.9369], ["H", "2i", 0.4183, 0.8582, 0.0298], ["H", "2i", 0.4358, 0.3947, 0.1383], ["H", "2i", 0.4504, 0.7319, 0.5145], ["H", "2i", 0.486, 0.3923, 0.9375], ["H", "2i", 0.4296, 0.019, 0.2016], ["O", "2i", 0.4704, 0.5275, 0.6452], ["N", "2i", 0.3168, 0.2821, 0.8353], ["F", "2i", 0.0899, 0.2458, 0.5431], ["F", "2i", 0.2475, 0.0276, 0.6227]], "relaxed_in": "r²SCAN+rVV10", "starting_structure": "a measured one from the Crystallography Open Database"}, "values": {"mean_charges_e": {"C": 0.18, "H": 0.05, "O": -1.06, "N": -1.08, "F": -0.69}, "charges_of_unlike_sites_e": {"C1": -0.06, "C2": -0.04, "C3": -0.04, "C4": -0.05, "C5": -0.03, "C6": 0.43, "C7": -0.06, "C8": 1.12, "C9": 0.36, "C10": 0.41, "C11": 0.4, "C12": 0.02, "C13": 0.0, "C14": 0.33, "C15": -0.09, "H1": 0.04, "H2": 0.06, "H3": 0.05, "H4": 0.05, "H5": 0.04, "H6": 0.07, "H7": 0.05, "H8": 0.05, "H9": 0.02, "H10": 0.04, "H11": 0.09, "H12": 0.01, "H13": 0.0, "H14": 0.05, "H15": 0.12, "H16": 0.0, "H17": 0.04}, "mean_basin_volumes_Å3": {"C": 9.0, "H": 6.3, "O": 14.2, "N": 11.4, "F": 15.8}}, "ground_state": {"method": "r²SCAN+rVV10", "program": "our DFT code", "energy_above_hull_meV_per_atom": 278, "magnetic_order": "none"}, "notes_on_the_results": {"notes": ["The remaining notes are on the crystal's structure and ground state.", "Its volume ends 8% smaller than in the measured structure from which it began. The calculation leaves out thermal and zero-point expansion."]}, "run_times": {"this_property": ["Our DFT code, r²SCAN+rVV10 single point with Bader charges (72 atoms, 84 k-points): 24 s on 16 vCPUs (AMD EPYC)."]}}